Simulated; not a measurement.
{"subject": "ZnSe with Cl on 1.56% of the Se sites (3.4×10²⁰ cm⁻³)", "series": ["Dopants on 1.56% of the Se sites of ZnSe (3.4×10²⁰ cm⁻³)", "Cl on Se in ZnSe"], "host": {"name": "ZnSe", "space_group": "F-43m", "conventional_vectors_ang": {"a": [5.667, 0.0, 0.0], "b": [0.0, 5.667, 0.0], "c": [0.0, 0.0, 5.667]}, "about": "Its lattice was relaxed beforehand in our DFT code, with r²SCAN.", "conduction_edge_at": "Γ", "valence_edge_at": "Γ"}, "cell": {"about": "One neutral dopant in a periodic cell with the undoped lattice, so the dopants form an ordered array, all of them substitutional, with no pairs, clusters or compensating defects. It doesn't show whether so much can be dissolved, or how much of it would be active in a real sample. In particular, one neutral dopant can't form a negative DX centre by taking another's electron.", "formula": "Zn64Se63Cl", "nearest_dopants_apart_ang": 16.0, "vectors_ang": [[0.0, 11.333, 11.333], [11.333, 0.0, 11.333], [11.333, 11.333, 0.0]]}, "structure": {"method": "r²SCAN in VASP 6.6.1 (our patched build), on a k-mesh of 3×3×3, through Γ, with our own optimiser. PBEsol first relaxed 6 starts with no symmetry in a cell of 64 atoms: the dopant on its site, with its neighbours moved out or in, with a bond broken in either of two ways, and shaken. r²SCAN then relaxed the lowest few there, each with the symmetry that it nearly had, and the best once more with no symmetry and a bond stretched. The lowest, and up to three others that might be lower at this concentration, were then relaxed in this cell. A form with less symmetry is taken only if it's lower by about 0.03 eV. In r²SCAN, a dopant whose valence differs from the replaced atom's began with a moment, and unless one is given lost it, or was lower without it. A hybrid's own relaxation, which wasn't run, might trap a carrier that this leaves free.", "site": "Se site, beside 4 Zn", "point_group": "-43m", "keeps_the_site's_symmetry": true, "dopant's_move_ang": 0.0, "bonds_ang": ["Zn 2.611", "Zn 2.611", "Zn 2.611", "Zn 2.611"], "the_replaced_atom's_bonds_ang": ["Zn 2.454", "Zn 2.454", "Zn 2.454", "Zn 2.454"], "atoms_near_the_dopant_ang": ["Cl 0.000 0.000 0.000", "Zn 1.507 1.508 -1.507", "Zn -1.507 -1.507 -1.507", "Zn 1.507 -1.507 1.507", "Zn -1.507 1.507 1.507", "Se 2.830 2.830 0.018", "Se -2.830 -2.830 0.018", "Se 2.830 0.018 2.830", "Se -0.018 -2.830 2.830", "Se -2.830 0.018 -2.830", "Se -0.018 2.830 -2.830", "Se 0.018 2.830 2.830", "Se -2.830 -0.018 2.830", "Se 0.018 -2.830 -2.830", "Se 2.830 -0.018 -2.830", "Se 2.830 -2.830 -0.018", "Se -2.830 2.830 -0.018"]}, "lattice_strain": {"method": "r²SCAN in VASP 6.6.1 (our patched build): the doped cell's stress, less the undoped cell's and corrected for the plane waves' cutoff and the forces left on its atoms, over the host's stiffness. This is the strain that would free the cell, to first order, averaged over the dopant's orientations. It includes the free carriers' own effect. The bands below are at the undoped lattice, and the gap's further change is the undoped host's under this strain, in r²SCAN.", "known_error": "Against measured lattices, for 17 dopants in Si, Ge, diamond, GaAs, GaSb and two oxides, the median error in the strain over the dopants' density was 0.25 Å³, or 9%, with every sign right, which passed our check. In those oxides, Nb's in SrTiO₃ was 1% too large, and Sn's in In₂O₃ 37% too small. It has no layered host.", "mean_linear_strain_percent": 0.162, "linear_strain_over_the_dopants'_density_ang3": 4.73, "gap's_further_change_eV": -0.021}, "bands": {"method": "Each method is a self-consistent run in VASP 6.6.1 (our patched build) on the structure above, with a Gaussian smearing of 0.08 eV and no spin–orbit coupling. Our own script unfolds its orbitals by projecting them on the host's Bloch states. A doped cell's band edge is where most of the weight of the host's edge state has gone, so the dopant's own states may lie in the gap beyond it. Where the dopant splits degenerate states, an edge or valley is the mean of those that fold onto one k-point of the cell. Changes are from the same cell with no dopant, and an edge's own shift is against the mean potential at the cores of the host's atoms beyond the dopant's neighbours. A share on an atom is that of the weight within all the atoms' spheres. Carriers count as free where over half of their orbital (or 35%, if that gives a whole number of them) lies on the host's few states nearest the edge, or nearly all on its nearest dozen, and the edge itself holds some. Two filled orbitals that share one such state evenly count as one. The plane waves reach 430 eV, with the PAW files Cl_GW, Se_GW and Zn_GW. The undoped host's Fermi surface for that many carriers comes from fine k-meshes of its primitive cell, in the same method, at 0 K, and gives the rigid bands' values. The unfolded band's shift and slope at one pair of k-points then give the values with the dopant, and those with the same carriers in a uniform background in its place. Those points lie away from the array's Bragg planes, on HSE06's surface for the nearest of 0.5, 1, 2 or 3 carriers in the cell. An ordered array also slows an orbital just by mixing in the host's states that it folds nearby, as a random alloy wouldn't. So the slope is divided by that which the same mixture of up to 14 of the nearest would have in the rigid bands. The Fermi level and the edges keep the array's repulsion between those states, except among nearly level ones, whose mean is taken. The optical mass is ne²/ε₀ωp², with ωp unscreened, so a measured plasma edge lies lower by about √ε∞. It has no enhancement by phonons. None of these functionals has the carriers' dynamical screening, which narrows a real doped crystal's gap, and only the hybrid has part of their exchange. The absorption edge is the lowest vertical transition that the carriers don't block, whether or not it's allowed, with no excitons or band tails. The band that holds no carriers is taken to shift as its edge does. The array folds host states near the conduction edge onto each other, and the dopant's self-consistent potential mixes them. The scattering potential is the root-mean-square matrix element between those that first become nearly level, about 0.94 eV from the edge and 0.48 Å⁻¹ apart, times the cell's volume. Where a second band is nearly level at the same wavevector, the mean includes the element with it too, which may be zero by symmetry. In the Born approximation the rate of scattering between them goes as its square. It isn't a mobility, and says nothing of scattering between other states. It's left out where the dopant mixes them strongly with further levels.", "known_error": "The masses missed our check against measured plasma energies: for 10 pairs of host and dopant, HSE06's median error was 32%, and the meta-GGAs' 19 to 34%. In HSE06, Mo in In₂O₃ got no mass, and counts as a miss. P in Ge was within 1%, Sn in In₂O₃ about 10% too light, C in GaAs 45% too heavy, and Nb in SrTiO₃ 65% too light. Two labs' masses for Al in ZnO themselves differ by a factor of 1.8. The rise of the absorption edge, or of the Fermi level over the valence edge, missed our check: for 10 donors in oxides and GaN, HSE06's was always above the measured one, by a median of 0.24 eV, or 82%, and the meta-GGAs' by 0.23 to 0.29 eV. It had the right order in 39 of the 41 pairs of one lab's samples that differ by over 0.05 eV. The gap's narrowing by carriers missed our check: for Si in β-Ga₂O₃ and Zn in GaAs, HSE06 gave only about 12% of that inferred from measurements, and the meta-GGAs about 5%. In our tests on F in ZnO and Al in Si, a cutoff of 620 eV with finer grids moved the meta-GGAs' change of gap, Fermi level and mass by at most 1%. For Al in 54 atoms of Si, a finer k-mesh moved HSE06's by 3%, 1% and under 1%. The array's shape matters. For 147 dopants in two shapes of cell, scaled to one concentration, r²SCAN's change of gap differed by a median of 0.012 eV (28% of it), and for one in ten by over 0.04 eV, or more than its own size. Between two shapes of cell, for 120 donors and acceptors in r²SCAN, the dopant's effect on the Fermi level differed by a median of 0.006 eV (2% of its depth), and for one in ten by over 0.04 eV (9%). Its effect on the mass differed by under 4% of the mass for nine in ten.", "r²SCAN, a meta-GGA": {"k_mesh": "3×3×3, through Γ", "spin": "It was run without spin.", "outcome": "Each dopant gives 1 free electron to the host's conduction band, or 3.4×10²⁰ cm⁻³.", "undoped_gap_eV": 1.85, "gap_change_eV": -0.029, "conduction_edge": {"shift_eV": -0.056, "weight_kept_percent": 99, "on_the_dopant_percent": 0.8}, "valence_edge": {"shift_eV": -0.028, "weight_kept_percent": 96, "on_the_dopant_percent": 0.2}, "free_electrons": {"with_the_dopant": {"fermi_level_above_the_conduction_edge_eV": 0.853, "fermi_level_above_the_valence_edge_eV": 2.675, "absorption_edge's_rise_eV": 0.884, "optical_mass_in_electron_masses": 0.306, "unscreened_plasma_energy_eV": 1.24}, "undoped_in_a_uniform_background": {"gap_change_eV": -0.008, "fermi_level_above_the_conduction_edge_eV": 0.878, "absorption_edge's_rise_eV": 0.93, "optical_mass_in_electron_masses": 0.299, "unscreened_plasma_energy_eV": 1.26}, "undoped_with_rigid_bands": {"fermi_level_above_the_conduction_edge_eV": 0.876, "absorption_edge's_rise_eV": 0.936, "optical_mass_in_electron_masses": 0.299, "unscreened_plasma_energy_eV": 1.26, "states_at_the_fermi_level_per_eV_cm3": 8.8e+20}, "rigid_bands'_change_with_spin_orbit_coupling": {"fermi_level's_depth_eV": 0.003, "optical_mass_percent": 0}}, "band_at_the_fermi_surface": {"slope_over_the_undoped_band's": 0.98, "with_only_the_seven_nearest_put_down_to_the_array": 0.97, "with_the_array's_own_slowing": 0.96, "weight_kept_percent": 94, "on_the_dopant_percent": 1.6, "mostly_in_its_shell": "s", "on_the_replaced_atom_when_undoped_percent": 0.9}, "scattering_potential_for_electrons_eV_ang3": 97.0}, "TASK, a meta-GGA made for band gaps": {"k_mesh": "3×3×3, through Γ", "spin": "It was run without spin.", "outcome": "Each dopant gives 1 free electron to the host's conduction band, or 3.4×10²⁰ cm⁻³.", "undoped_gap_eV": 2.81, "gap_change_eV": -0.04, "conduction_edge": {"shift_eV": -0.071, "weight_kept_percent": 99, "on_the_dopant_percent": 0.8}, "valence_edge": {"shift_eV": -0.031, "weight_kept_percent": 96, "on_the_dopant_percent": 0.1}, "free_electrons": {"with_the_dopant": {"fermi_level_above_the_conduction_edge_eV": 0.746, "fermi_level_above_the_valence_edge_eV": 3.516, "absorption_edge's_rise_eV": 0.768, "optical_mass_in_electron_masses": 0.327, "unscreened_plasma_energy_eV": 1.2}, "undoped_in_a_uniform_background": {"gap_change_eV": -0.018, "fermi_level_above_the_conduction_edge_eV": 0.77, "absorption_edge's_rise_eV": 0.814, "optical_mass_in_electron_masses": 0.319, "unscreened_plasma_energy_eV": 1.22}, "undoped_with_rigid_bands": {"fermi_level_above_the_conduction_edge_eV": 0.766, "absorption_edge's_rise_eV": 0.828, "optical_mass_in_electron_masses": 0.32, "unscreened_plasma_energy_eV": 1.22, "states_at_the_fermi_level_per_eV_cm3": 9.4e+20}}, "band_at_the_fermi_surface": {"slope_over_the_undoped_band's": 0.98, "with_only_the_seven_nearest_put_down_to_the_array": 0.97, "with_the_array's_own_slowing": 0.96, "weight_kept_percent": 94, "on_the_dopant_percent": 1.5, "mostly_in_its_shell": "s", "on_the_replaced_atom_when_undoped_percent": 0.8}, "scattering_potential_for_electrons_eV_ang3": 99.0}, "LAK, a meta-GGA made for gaps and bonding": {"k_mesh": "3×3×3, through Γ", "spin": "It was run without spin.", "outcome": "Each dopant gives 1 free electron to the host's conduction band, or 3.4×10²⁰ cm⁻³.", "undoped_gap_eV": 2.322, "gap_change_eV": -0.038, "conduction_edge": {"shift_eV": -0.065, "weight_kept_percent": 98, "on_the_dopant_percent": 1.0}, "valence_edge": {"shift_eV": -0.027, "weight_kept_percent": 97, "on_the_dopant_percent": 0.2}, "free_electrons": {"with_the_dopant": {"fermi_level_above_the_conduction_edge_eV": 0.771, "fermi_level_above_the_valence_edge_eV": 3.055, "absorption_edge's_rise_eV": 0.792, "optical_mass_in_electron_masses": 0.322, "unscreened_plasma_energy_eV": 1.21}, "undoped_in_a_uniform_background": {"gap_change_eV": -0.003, "fermi_level_above_the_conduction_edge_eV": 0.803, "absorption_edge's_rise_eV": 0.86, "optical_mass_in_electron_masses": 0.311, "unscreened_plasma_energy_eV": 1.23}, "undoped_with_rigid_bands": {"fermi_level_above_the_conduction_edge_eV": 0.802, "absorption_edge's_rise_eV": 0.862, "optical_mass_in_electron_masses": 0.311, "unscreened_plasma_energy_eV": 1.23, "states_at_the_fermi_level_per_eV_cm3": 9.2e+20}}, "band_at_the_fermi_surface": {"slope_over_the_undoped_band's": 0.97, "with_only_the_seven_nearest_put_down_to_the_array": 0.95, "with_the_array's_own_slowing": 0.93, "weight_kept_percent": 90, "on_the_dopant_percent": 2.2, "mostly_in_its_shell": "s", "on_the_replaced_atom_when_undoped_percent": 0.9}, "scattering_potential_for_electrons_eV_ang3": 150.0}, "no_result": {"HSE06": "It wasn't run in this cell."}, "agreement": "The methods agree on the number of free carriers. At the undoped lattice the gap narrows in r²SCAN, TASK and LAK. Against the rigid bands', the optical mass changes by no more than 8% in r²SCAN, TASK and LAK."}, "run_times": ["PBEsol relaxation of a doped cell in VASP, 6 runs (64 atoms): 412 to 940 s each on 8 vCPUs (AMD EPYC).", "r²SCAN relaxation of a doped cell in VASP, 3 runs (64 to 128 atoms): 1,354 to 7,230 s each on 32 vCPUs (AMD EPYC, Intel Xeon).", "r²SCAN bands of the doped cell in VASP (128 atoms): 2,547 s on 32 vCPUs (AMD EPYC).", "r²SCAN bands of the undoped cell in VASP (128 atoms): 2,901 s on 32 vCPUs (AMD EPYC).", "r²SCAN bands of the undoped cell with carriers in a uniform background in VASP (128 atoms): 3,116 s on 32 vCPUs (AMD EPYC).", "TASK bands of the doped cell in VASP (128 atoms): 2,921 s on 32 vCPUs (AMD EPYC).", "TASK bands of the undoped cell in VASP (128 atoms): 5,448 s on 32 vCPUs (AMD EPYC).", "TASK bands of the undoped cell with carriers in a uniform background in VASP (128 atoms): 2,562 s on 32 vCPUs (AMD EPYC).", "LAK bands of the doped cell in VASP (128 atoms): 2,434 s on 32 vCPUs (Intel Xeon).", "LAK bands of the undoped cell in VASP (128 atoms): 1,600 s on 32 vCPUs (AMD EPYC).", "LAK bands of the undoped cell with carriers in a uniform background in VASP (128 atoms): 2,181 s on 32 vCPUs (Intel Xeon).", "r²SCAN stress of the doped cell in VASP (128 atoms): 6,141 s on 32 vCPUs (AMD EPYC).", "r²SCAN stress of the undoped cell in VASP (128 atoms): 3,725 s on 32 vCPUs (AMD EPYC)."]}